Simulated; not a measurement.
{"formula": "Na8Ga2O7", "space_group": "P2_1/c", "property": "point defect", "of": {"defect": "O vacancy", "site": ["O", "4e", 0.0446, 0.6526, 0.6073]}, "method": {"name": "HSE06 supercell at one k-point, with the atoms held where r²SCAN left them after a search in PBEsol, and corrected for its size", "program": "VASP 6.6.1, with our DFT code for the band gap and the permittivities, and pydefect 0.10.1 for the correction", "known_error": "Seven anion vacancies' levels were 0.5 eV from measured ones on average."}, "notes": ["The remaining notes are on the crystal's structure and ground state.", "The gap in r²SCAN is typically 20 to 30% too narrow, by our tests."], "caution": "Some of these results are doubtful; see the notes after them.", "structure": {"cell": {"a": 8.611, "b": 10.914, "c": 9.969, "beta": 107.69}, "sites": [["Na", "4e", -0.0002, 0.2321, 0.1277], ["Na", "4e", 0.0687, 0.0281, 0.6434], ["Na", "4e", 0.1596, 0.5039, 0.4828], ["Na", "4e", 0.2132, 0.2502, 0.9294], ["Na", "4e", 0.2435, 0.5539, 0.7904], ["Na", "4e", 0.3824, 0.026, 0.5781], ["Na", "4e", 0.3946, 0.7402, 0.4679], ["Na", "4e", 0.4139, 0.0381, 0.8566], ["Ga", "4e", 0.1927, 0.7158, 0.154], ["Ga", "4e", 0.4068, 0.2026, 0.226], ["O", "4e", 0.0446, 0.6526, 0.6073], ["O", "4e", 0.1729, 0.616, 0.9976], ["O", "4e", 0.1784, 0.6184, 0.3013], ["O", "4e", 0.2503, 0.1757, 0.6834], ["O", "4e", 0.3979, 0.1115, 0.379], ["O", "4e", 0.394, 0.1106, 0.0675], ["O", "4e", 0.3971, 0.7021, 0.7175]], "relaxed_in": "r²SCAN", "starting_structure": "a measured one from the Crystallography Open Database"}, "values": {"host_band_gap_eV": 3.98, "stable_charges": [2, 1, 0], "further_charges_may_be_stable": true, "transition_levels": [{"charges": "+2/+1", "above_valence_band_eV": 2.1, "below_conduction_band_eV": 1.88}, {"charges": "+1/0", "above_valence_band_eV": 2.61, "below_conduction_band_eV": 1.37}]}, "ground_state": {"method": "r²SCAN", "program": "our DFT code", "energy_above_hull_meV_per_atom": 0, "magnetic_order": "none"}, "notes_on_the_results": {"notes": ["Charges from +2 to 0 were calculated, in a supercell of 68 atoms whose images lie 8.6 Å apart. There, at one mean-value k-point, away from Γ, VASP relaxed seven defect structures with PBEsol, and then, with r²SCAN, the best at each charge that the defect held. A relaxation stops, often at its first step in the second functional, once it is predicted to gain under 4 meV more in the first or 8 meV in the second, and that gain is counted. One that runs out of steps may have up to 50 meV left. The size correction (after Kumagai and Oba) uses a static permittivity of 7.4 to 9.9 by axis. Of three sites it is on the one that is lowest at a charge of +2, by 0.16 and 0.53 eV in PBEsol. Its other charges were started only there, and on another site its levels may differ. Of the seven sites that O has, only three were calculated.", "VASP then ran HSE06 on three of the defect's structures and on the perfect cell, with the atoms held. Those are the states that were stable in r²SCAN or might become so, and the hybrid hasn't tested any other charge. The valence-band top is the perfect cell's highest level, moved by r²SCAN's step from its k-point to the true top, and the gap of 4.0 eV is HSE06's by our DFT code.", "As the Fermi level rises through the gap, the defect's charge goes from +2 to +1, then 0. (+2/+1) lies 2.10 eV above the valence-band top and 1.88 eV below the conduction-band bottom. (+1/0) lies 2.61 eV above the valence-band top and 1.37 eV below the conduction-band bottom. No negative state was found to be stable in the gap.", "Counting from the valence-band top, the study from r²SCAN's energies, in the same gap, has (+2/+1) at 1.96 eV; (+1/0) at 2.57 eV.", "At a charge of +2, its nearest Ga (at first 1.88 Å away) moves about 0.55 Å outwards. At a charge of +1, with one unpaired electron and 65% of the atoms' spin on one Ga and two O, its nearest Ga (at first 1.88 Å away) moves about 0.15 Å outwards. At a charge of 0, its nearest Ga (at first 1.88 Å away) moves about 0.15 Å inwards.", "No run was made at a negative charge, since the search stops where PBEsol shows no level of the defect's own for more electrons, so such a state isn't ruled out.", "HSE06 often makes so wide a gap too narrow, by a few tenths of an eV or, in the widest, by over 2 eV, so levels may lie further from one edge or both than is given, and one just inside the true gap may be missed."]}, "run_times": {"this_property": ["Our DFT code, r²SCAN single point (68 atoms, 12 k-points): 8 s on 16 vCPUs (AMD EPYC).", "Our DFT code, HSE06 single point with band energies (68 atoms, 12 k-points, bands at 1 k-point): 4.1 min on 32 vCPUs (AMD EPYC).", "Our DFT code, r²SCAN single point with band energies (68 atoms, 24 k-points, bands at 4 k-points): 17 s on 16 vCPUs (AMD EPYC).", "Our DFT code, r²SCAN DFPT Γ-point phonons, permittivity and Born charges with their ground state (68 atoms, 12 k-points, further k-points of its own for the field's response): 6.3 min on 16 vCPUs (AMD EPYC).", "pydefect, finite-size charge corrections, 10 runs: 1 to 3 s each on 4 vCPUs (AMD EPYC), summing to 21 s.", "Its runs, timed or not, include those on the perfect crystal, and the semilocal search for the defect's structures."]}}